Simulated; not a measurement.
{"formula": "Tl4P2O7", "space_group": "C2/c", "property": "relaxed structure and formation energy", "method": {"name": "r²SCAN", "program": "our DFT code", "known_error": "On oxides and halides in our tests, it missed measured formation enthalpies by 0.07 eV per atom and volumes by 1% on average. Its competing phases and elements may have used any of our builds. Put on one zero, their energies agreed within 0.13 meV per atom in nine of ten, but about one magnetic run in fifty ended in another state."}, "notes": ["A learned potential took the relaxation's first steps, and DFT finished it. No distortion of lower symmetry was looked for, except any that an order of spins or orbitals brings, so the crystal may be unstable against one.", "The values with spin–orbit coupling rest on a further run, with no atom moved. All the others leave it out. In our tests on six compounds, our DFT code and VASP differed by 0.01 eV per atom on average in the coupling's effect on the formation energy.", "The hull is built from a list of measured and predicted phases of these elements, in the same method. Most of those were relaxed by a learned potential and then loosely by DFT, which in a few left the potential's cell as it was.", "Without spin–orbit coupling, which lowers free atoms of Tl, Pb, Bi and Po, the cohesive energy is too high.", "A label such as Tl1 counts that element's sites, in the structure's order.", "The formation energy is relative to hcp Tl, black P (measured enthalpies usually start from red P or else from white P, which lies higher) and O₂ molecules.", "Our list of phases has no other structure of this formula, so none was compared.", "The gap in r²SCAN is typically 20 to 30% too narrow, by our tests.", "With spin–orbit coupling a gap in r²SCAN is usually too narrow, so it needn't be nearer the real one than the gap without."], "structure": {"cell": {"a": 11.782, "b": 8.583, "c": 10.822, "beta": 113.67}, "sites": [["Tl", "8f", 0.0066, 0.2611, 0.0507], ["Tl", "8f", 0.1801, 0.0438, 0.8094], ["P", "8f", 0.1313, 0.4494, 0.8402], ["O", "4e", 0, 0.637, 0.25], ["O", "8f", 0.1222, 0.4822, 0.9754], ["O", "8f", 0.1394, 0.4015, 0.2678], ["O", "8f", 0.2306, 0.3324, 0.8504]], "relaxed_in": "r²SCAN", "before_relaxation": {"source": "a calculated one from the Open Quantum Materials Database", "space_group": "C2/c", "cell": {"a": 11.735, "b": 8.194, "c": 10.71, "beta": 114.33}, "sites": [["Tl", "8f", 0.0047, 0.2417, 0.0403], ["Tl", "8f", 0.1741, 0.0385, 0.8058], ["P", "8f", 0.1331, 0.4665, 0.8438], ["O", "4e", 0, 0.6262, 0.25], ["O", "8f", 0.1244, 0.4939, 0.9827], ["O", "8f", 0.1405, 0.3737, 0.2739], ["O", "8f", 0.2343, 0.3445, 0.8529]]}}, "values": {"formation_energy_eV_per_atom": -1.806, "energy_above_hull_meV_per_atom": 0, "cohesive_energy_eV_per_atom": 4.5, "band_gap_eV": 3.75, "gap_is_direct": false, "least_direct_gap_eV": 3.82, "density_g_per_cm3": 6.57, "volume_Å3_per_atom": 19.28, "magnetic_order": "none", "formation_energy_with_spin_orbit_eV_per_atom": -1.755, "band_gap_with_spin_orbit_eV": 3.59, "least_direct_gap_with_spin_orbit_eV": 3.67, "dimensions_of_bonding": 3, "is_polar": false, "nearest_neighbours_Å": {"P–O": 1.51, "Tl–O": 2.54}, "neighbours": {"Tl1": "4 O at 2.54 to 2.95 Å [TlO₄, all to one side, with angles of 68 to 138°; 2 more O at 3.31 to 3.34 Å]", "Tl2": "4 O (3 at 2.54 to 2.62 and 1 at 2.98 Å) [TlO₄, all to one side, with angles of 53 to 126°; 1 more O at 3.37 Å]", "P": "4 O at 1.51 to 1.64 Å", "O1": "2 P at 1.64 Å (126° apart)", "O2": "1 P at 1.54 Å and 3 Tl (1 at 2.56, 1 at 2.63 and 1 at 2.65 Å)", "O3": "1 P at 1.52 Å and 2 Tl at 2.54 and 2.62 Å", "O4": "1 P at 1.51 Å and 3 Tl (1 at 2.54, 1 at 2.95 and 1 at 2.98 Å)"}, "shortest_distances_of_other_pairs_Å": {"Tl–P": 3.33, "Tl–Tl": 3.77}, "lowest_mixture_of_other_formulas": [{"formula": "Tl3PO4", "space_group": "P6_3", "share_of_atoms": 0.615, "formation_energy_eV_per_atom": -1.68, "structure_is_from": "the Materials Project"}, {"formula": "TlPO3", "space_group": "P-42_1c", "share_of_atoms": 0.385, "formation_energy_eV_per_atom": -1.987, "structure_is_from": "the Materials Project"}], "energy_above_that_mixture_meV_per_atom": -8}, "measured": ["Measured on Tl4P2O7 (monoclinic): density 6.786 g/cm³ (293 K).", "Measured on Tl4P2O7 (phase not stated): density 6.79 g/cm³ (288 to 298 K)."], "notes_on_the_results": {"notes": ["Through its 4 O, Tl1 shares a face with 1 Tl, an edge with 1 Tl, and corners with 2 Tl (Tl–O–Tl 79 to 117°) and 4 P. Through its 4 O, Tl2 shares a face with 1 Tl, an edge with 1 P, and corners with 4 Tl (Tl–O–Tl 79 to 127°) and 2 P. Through its 4 O, P shares an edge with 1 Tl, and corners with 6 Tl and 1 P (P–O–P 126°).", "No moments survive from a start with parallel spins.", "The band gap is indirect, from the zone-boundary point k = (0.5, 0.5, 0) to a point near k = (0, 0.61, 0). The least direct gap lies at a point near k = (0, 0.61, 0). Here k is in the reciprocal axes of the conventional cell."]}, "run_times": {"relaxation_and_ground_state": ["The learned potential PET-MAD, first guess at the structure, which DFT may not use (26 atoms): 10 s on 4 vCPUs (AMD EPYC).", "Our DFT code, r²SCAN single point (26 atoms, 30 k-points, spin-polarised): 19 s on 16 vCPUs (Intel Xeon).", "Our DFT code, r²SCAN single point (26 atoms, 16 k-points): 14 s on 4 vCPUs (Intel Xeon).", "Our DFT code, r²SCAN relaxation, 2 runs (26 atoms): 15 s (30 k-points, 10 steps) and 17 s (75 k-points, 2 steps) on 16 vCPUs.", "Our DFT code, r²SCAN single point with band energies, 3 runs (26 atoms, 30 k-points): from 9 s (bands at 15 k-points) to 21 s (bands at 53 k-points) on 16 vCPUs (Intel Xeon), summing to 40 s.", "Our DFT code, r²SCAN+SOC single point with band energies, 2 runs (26 atoms, 16 k-points): 30 s (with a search for the band edges over many further k-points) and 37 s (bands at 13 k-points) on 16 vCPUs (Intel Xeon).", "Together these used 44 vCPU-minutes."]}}